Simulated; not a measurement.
{"formula": "Ba6Zn6ZrS14", "space_group": "I4/mcm", "property": "Bader charges", "method": {"name": "r²SCAN+rVV10, with Bader's analysis of the density", "program": "our DFT code", "known_error": "In our tests on over 100 crystals, our DFT code's and VASP's mean charges of an element differed by 0.01 e in the median, and by about 0.3 e at most, in perchlorates, where our DFT code's match a calculation with all the electrons."}, "notes": ["Sites are numbered by element in the order of the structure's list, and are given only where an element's atoms differ by 0.05 e or more.", "A Bader charge is not an oxidation state: in a salt it's usually smaller, and in an alloy it also counts how the atoms share the space.", "Our own script averages the atoms' charges, and gives any maximum of the density on a bond between two like atoms of a non-metal or metalloid to those atoms.", "The remaining notes are on the crystal's structure and ground state.", "The gap in r²SCAN+rVV10 is typically 20 to 30% too narrow, by our tests."], "structure": {"cell": {"a": 16.287, "c": 9.849}, "sites": [["Ba", "8h", 0.2289, 0.7289, 0], ["Ba", "16j", 0.1982, 0, 0.25], ["Zn", "8h", 0.3826, 0.8826, 0], ["Zn", "16l", 0.0891, 0.5891, 0.15], ["Zr", "4c", 0, 0, 0], ["S", "4a", 0, 0, 0.25], ["S", "4b", 0, 0.5, 0.25], ["S", "16k", 0.0157, 0.6729, 0], ["S", "16k", 0.1123, 0.1135, 0], ["S", "16l", 0.1682, 0.6682, 0.2919]], "relaxed_in": "r²SCAN+rVV10", "starting_structure": "a calculated one from the Materials Project"}, "values": {"mean_charges_e": {"Ba": 1.52, "Zn": 0.92, "Zr": 2.2, "S": -1.2}, "charges_of_unlike_sites_e": {"S1": -1.29, "S2": -0.98, "S3": -1.11, "S4": -1.35, "S5": -1.19}, "mean_basin_volumes_Å3": {"Ba": 26.6, "Zn": 12.3, "Zr": 12.2, "S": 29.1}}, "ground_state": {"method": "r²SCAN+rVV10", "program": "our DFT code", "energy_above_hull_meV_per_atom": 0, "magnetic_order": "none"}, "run_times": {"this_property": ["Our DFT code, r²SCAN+rVV10 single point with Bader charges (54 atoms, 45 k-points): 58 s on 16 vCPUs (AMD EPYC)."]}}